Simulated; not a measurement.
{"formula": "Sr4RuNbO8", "space_group": "Cmmm", "property": "a calculation that gave no result", "of": {"calculation": "magnetocrystalline anisotropy", "settings": {"functional": "r2SCAN", "self-consistent": false}}, "method": {"name": "magnetocrystalline anisotropy, for the crystal as relaxed in r²SCAN", "program": "dft"}, "notes": ["The remaining notes are on the crystal's structure and ground state.", "r²SCAN can choose the wrong magnetic order, or give one to a crystal that really has none."], "caution": "The crystal's structure or ground state is in some doubt; see the notes after the results.", "structure": {"cell": {"a": 5.64, "b": 12.631, "c": 5.565}, "sites": [["Sr", "4i", 0, 0.3532, 0], ["Sr", "4j", 0, 0.1437, 0.5], ["Ru", "2a", 0, 0, 0], ["Nb", "2c", 0.5, 0, 0.5], ["O", "4i", 0, 0.163, 0], ["O", "4j", 0, 0.3387, 0.5], ["O", "8o", 0.2545, 0, 0.2529]], "relaxed_in": "r²SCAN", "starting_structure": "a calculated one, made by putting other elements into a structure from the Materials Project or the Crystallography Open Database and relaxing it with the learned potential PET-OMat"}, "ground_state": {"method": "r²SCAN", "program": "dft", "energy_above_hull_meV_per_atom": 13, "magnetic_order": "antiferromagnetic"}, "notes_on_the_results": {"notes": ["The anisotropy is not settled, since the spins' response to spin–orbit coupling could not be solved in second variation. Self-consistent runs, which don't need that response, weren't made.", "The remaining notes are on the crystal's structure and ground state.", "Without a U, the gap in r²SCAN of a compound with moments on an open d shell can be several times too narrow.", "The ground state leaves out spin–orbit coupling, which is strong on Ru, and can change or remove the moments, and with them the order and any gap."]}, "run_times": {"this_calculation": ["r²SCAN single point with force-theorem magnetic anisotropy, stopped by an error (28 atoms, 75 k-points, spin-polarised): 2.3 min on 16 vCPUs (AMD EPYC).", "r²SCAN single point (28 atoms, 75 k-points, spin-polarised): 54 s on 16 vCPUs (AMD EPYC).", "pymatgen, Ewald sums of magnetic dipoles: 1 s on 4 vCPUs (AMD EPYC).", "Together these used 51 vCPU-minutes."]}}